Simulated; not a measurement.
{"formula": "CuFeCrO4", "space_group": "P4_122", "property": "relaxed structure and formation energy", "method": {"name": "r²SCAN+U (U = 3 eV on Cu, 2.5 eV on Fe and 1 eV on Cr)", "program": "dft", "known_error": "On oxides, oxysalts and halides of mono- and divalent Cu in our tests, each left out of the fit of its elements' energies, it missed measured formation enthalpies by 0.02 eV per atom on average. Its competing phases and elements may have used any of our builds. Put on one zero, their energies agreed within 0.13 meV per atom in nine of ten, but about one magnetic run in fifty ended in another state."}, "notes": ["A learned potential took the relaxation's first steps, and DFT finished it. No distortion of lower symmetry was looked for, except any that an order of spins or orbitals brings, so the crystal may be unstable against one.", "The hull is built from a list of measured and predicted phases of these elements, in the same method. Most of those were relaxed by a learned potential and then loosely by DFT, which in a few left the potential's cell as it was.", "The energies of the metals with a U, and of O₂, F₂ and Cl₂, each have a shift that is fitted to measured formation enthalpies.", "A label such as O1 counts that element's sites, in the structure's order.", "The formation energy is relative to Cu's fitted energy, Fe's fitted energy, Cr's fitted energy and O₂'s fitted energy.", "Our list of phases has no other structure of this formula, so none was compared.", "In our tests on ten oxides and oxychlorides of divalent Cu, the gap in r²SCAN with a U missed measured ones by 0.4 eV on average, and was from 1.0 too narrow to 0.4 too wide.", "r²SCAN+U can choose the wrong magnetic order, or give one to a crystal that really has none.", "Where Cu is beyond divalent, the gap and the moments can be false: r²SCAN with a U gave both to LaCuO₃, whose films are paramagnetic metals (Wang et al., arXiv:2504.07369, 2025)."], "caution": "Some of these results are doubtful; see the notes after them.", "structure": {"cell": {"a": 5.807, "c": 8.614}, "sites": [["Cu", "4a", 0, 0.2459, 0], ["Fe", "4c", 0.2521, 0.2521, 0.375], ["Cr", "4b", 0.5, 0.2462, 0], ["O", "8d", 0.0202, 0.2551, 0.7396], ["O", "8d", 0.2551, 0.4854, 0.9857]], "relaxed_in": "r²SCAN+U (U = 3 eV on Cu, 2.5 eV on Fe and 1 eV on Cr)", "before_relaxation": {"source": "a calculated one from the Open Quantum Materials Database", "space_group": "P4_122", "cell": {"a": 5.845, "c": 8.484}, "sites": [["Cu", "4a", 0, 0.2438, 0], ["Fe", "4c", 0.2516, 0.2516, 0.375], ["Cr", "4b", 0.5, 0.2448, 0], ["O", "8d", 0.017, 0.2509, 0.7409], ["O", "8d", 0.2515, 0.4836, 0.9893]]}}, "values": {"formation_energy_eV_per_atom": -1.663, "energy_above_hull_meV_per_atom": 25, "band_gap_eV": 1.41, "gap_is_direct": false, "least_direct_gap_eV": 1.54, "density_g_per_cm3": 5.38, "volume_Å3_per_atom": 10.37, "magnetic_order": "ferrimagnetic", "kind_of_order_is_decided_in_this_method": true, "net_moment_μB_per_formula_unit": 1.0, "dimensions_of_bonding": 3, "is_polar": false, "nearest_neighbours_Å": {"Fe–O": 1.86, "Cr–O": 1.94, "Cu–O": 1.98}, "neighbours": {"Cu": "6 O (2 at 1.98, 2 at 2.04 and 2 at 2.25 Å) [CuO₆ octahedron, uneven bonds, angles 83 to 97°]", "Fe": "4 O (2 at 1.86 and 2 at 1.94 Å) [FeO₄ tetrahedron]", "Cr": "6 O (2 at 1.94, 2 at 1.99 and 2 at 2.03 Å) [CrO₆ octahedron, angles 84 to 95°]", "O1": "1 Fe at 1.86 Å, 1 Cr at 1.94 Å and 2 Cu at 1.98 and 2.25 Å", "O2": "1 Fe at 1.94 Å, 2 Cr at 1.99 and 2.03 Å and 1 Cu at 2.04 Å"}, "shortest_distances_of_other_pairs_Å": {"Cu–Cr": 2.9, "Cu–Cu": 2.95, "Cr–Cr": 3.0, "Fe–Cr": 3.41, "Cu–Fe": 3.42, "Fe–Fe": 3.6}, "lowest_mixture_of_other_formulas": [{"formula": "Cr2O3", "space_group": "R-3c", "share_of_atoms": 0.357, "formation_energy_eV_per_atom": -2.375, "structure_is_from": "the Materials Project"}, {"formula": "Fe2O3", "space_group": "R-3c", "share_of_atoms": 0.357, "formation_energy_eV_per_atom": -1.703, "structure_is_from": "the Materials Project"}, {"formula": "CuO", "space_group": "C2/c", "share_of_atoms": 0.286, "formation_energy_eV_per_atom": -0.813, "structure_is_from": "the Materials Project"}], "energy_above_that_mixture_meV_per_atom": 25}, "notes_on_the_results": {"notes": ["Through its 6 O, Cu shares edges with 2 Cu and 4 Cr, and corners with 6 Fe. Through its 4 O, Fe shares corners with 6 Cu and 6 Cr. Through its 6 O, Cr shares edges with 4 Cu and 2 Cr, and corners with 6 Fe.", "Occupations of the d shells' natural orbitals, out of 1 for each spin, with U = 1 eV on Cr and 3 eV on Cu and 2.5 eV on Fe: Cu, majority 1.00 × 3, 0.99 × 2 and minority 1.00 × 3, 0.99, 0.33; Fe, majority 1.00, 0.99 × 4 and minority 0.23, 0.22, 0.20, 0.14, 0.11; Cr, majority 0.98, 0.97 × 2, 0.31, 0.29 and minority 0.26, 0.24, 0.10 × 3.", "The electrons with a U may settle in several states, and this is the lowest that a search found in this cell.", "The band gap runs from the top of the valence bands at M in the minority spin to the bottom of the conduction bands at M in the other. The least direct gap within one spin lies at M."]}, "run_times": {"relaxation_and_ground_state": ["The learned potential PET-OMat, first guess at the structure, which DFT may not use (28 atoms): 10 s on 4 vCPUs (Intel Xeon).", "r²SCAN+U single point, 15 runs (28 atoms): from 19 s (36 k-points, light settings) to 74 s (36 k-points, spin-polarised, light settings) on 4 vCPUs (Intel Xeon), summing to 13 min.", "r²SCAN+U single point, 59 runs (spin-polarised): from 12 s (28 atoms, 36 k-points, light settings) to 49 s (56 atoms, 16 k-points, light settings) on 16 vCPUs, summing to 21 min.", "r²SCAN+U search for the lowest filling of the orbitals, 2 runs (28 atoms, 8 k-points, spin-polarised, light settings): 34 s to 5.2 min each on 4 vCPUs (Intel Xeon).", "r²SCAN+U relaxation, 6 runs (spin-polarised): from 17 s (28 atoms, 36 k-points, 6 steps) to 2.6 min (28 atoms, 36 k-points, 14 steps) on 16 vCPUs, summing to 6.7 min.", "r²SCAN+U single point with band energies, 3 runs (28 atoms, 150 k-points, spin-polarised): from 29 s (bands at 30 k-points) to 59 s (bands at 36 k-points) on 16 vCPUs, summing to 2.0 min.", "Together these used 9.1 vCPU-hours."]}}